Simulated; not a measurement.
{"formula": "Sr6ZnIn3", "space_group": "P2_1/m", "property": "Bader charges", "method": {"name": "r²SCAN, with Bader's analysis of the density", "program": "our DFT code", "known_error": "In our tests on over 100 crystals, our DFT code's and VASP's mean charges of an element differed by 0.01 e in the median, and by about 0.3 e at most, in perchlorates, where our DFT code's match a calculation with all the electrons."}, "notes": ["Sites are numbered by element in the order of the structure's list, and are given only where an element's atoms differ by 0.05 e or more.", "A Bader charge is not an oxidation state: in a salt it's usually smaller, and in an alloy it also counts how the atoms share the space.", "Our own script averages the atoms' charges, and gives any maximum of the density on a bond between two like atoms of a non-metal or metalloid to those atoms.", "Electrons between the atoms, as in an electride, count as an atom's unless the density has a maximum there."], "structure": {"cell": {"a": 10.05, "b": 5.726, "c": 13.271, "beta": 112.16}, "sites": [["Sr", "2e", 0.0191, 0.25, 0.4155], ["Sr", "2e", 0.2573, 0.25, 0.9983], ["Sr", "2e", 0.3724, 0.25, 0.3626], ["Sr", "2e", 0.375, 0.25, 0.647], ["Sr", "2e", 0.6559, 0.25, 0.1706], ["Sr", "2e", 0.8286, 0.25, 0.8397], ["Zn", "2e", 0.5446, 0.25, 0.9078], ["In", "2e", 0.0761, 0.25, 0.7217], ["In", "2e", 0.7422, 0.25, 0.5298], ["In", "2e", 0.9749, 0.25, 0.1336]], "relaxed_in": "r²SCAN", "starting_structure": "a calculated one from the Alexandria database"}, "values": {"mean_charges_e": {"Sr": 1.18, "Zn": -1.9, "In": -1.72}, "charges_of_unlike_sites_e": {"Sr1": 1.21, "Sr2": 1.23, "Sr3": 1.11, "Sr4": 1.13, "Sr5": 1.18, "Sr6": 1.21, "In1": -1.33, "In2": -2.24, "In3": -1.61}, "mean_basin_volumes_Å3": {"Sr": 24.7, "Zn": 49.3, "In": 52.1}}, "ground_state": {"method": "r²SCAN", "program": "our DFT code", "energy_above_hull_meV_per_atom": 47, "magnetic_order": "none"}, "run_times": {"this_property": ["Our DFT code, r²SCAN single point with Bader charges (20 atoms, 120 k-points): 29 s on 16 vCPUs (AMD EPYC)."]}}